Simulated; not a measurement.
{"formula": "BaZn(CO3)F2", "space_group": "P6_3/m", "property": "infrared spectrum", "method": {"name": "r²SCAN, from the harmonic vibrations at Γ and the Born charges", "program": "dft", "known_error": "In our tests of r²SCAN on 200 measured infrared and Raman lines of 41 crystals, half of the frequencies were within 1.6% and nine in ten within 7%, soft ones worst, but no intensity was compared with a measurement."}, "notes": ["By symmetry, the optical modes are 3Ag + 2E1g + 5E2g, seen in Raman spectra alone; 4Au + 5E1u, seen in infrared spectra alone; and 4Bg + 4Bu + 3E2u, seen in neither.", "The lines are at their harmonic, transverse frequencies. Stability away from Γ wasn't calculated. Intensities are areas, averaged over directions and for a mole of the formula as it's written. A relative one has the largest as 100, and is null where symmetry forbids the line. Brackets give the direction of the field that is absorbed. Only the main shares of the kinetic energy are given. A line with no motion named may still stretch bonds.", "The remaining notes are on the crystal's structure and ground state.", "The gap in r²SCAN is typically 20 to 30% too narrow, by our tests."], "structure": {"cell": {"a": 4.853, "c": 9.812}, "sites": [["Ba", "2b", 0, 0, 0], ["Zn", "2c", "1/3", "2/3", 0.25], ["C", "2d", "2/3", "1/3", 0.25], ["O", "6h", 0.3777, 0.1036, 0.25], ["F", "4f", "1/3", "2/3", 0.0456]], "relaxed_in": "r²SCAN", "starting_structure": "a measured one from the Crystallography Open Database"}, "values": {"infrared_active_lines": 9, "strongest_line_cm-1": 1457, "its_intensity_km_per_mol": 2819, "total_intensity_km_per_mol": 4171, "highest_polar_longitudinal_frequency_cm-1": 1541, "lines": [{"frequency_cm-1": 69, "symmetry": "E2u", "relative_intensity": null, "raman_active": false, "kinetic_energy": "Ba 93%"}, {"frequency_cm-1": 89, "symmetry": "E2g", "relative_intensity": null, "raman_active": true, "kinetic_energy": "Zn 56%, O 33%"}, {"frequency_cm-1": 102, "symmetry": "E1u (⊥ c)", "relative_intensity": 6, "raman_active": false, "kinetic_energy": "Ba 54%, Zn 23%"}, {"frequency_cm-1": 111, "symmetry": "Bg", "relative_intensity": null, "raman_active": false, "kinetic_energy": "Zn 57%, F 23%, O 15%"}, {"frequency_cm-1": 118, "symmetry": "Bu", "relative_intensity": null, "raman_active": false, "kinetic_energy": "Ba 95%"}, {"frequency_cm-1": 124, "symmetry": "Au (∥ c)", "relative_intensity": 4, "raman_active": false, "kinetic_energy": "Ba 54%, O 16%, Zn 16%"}, {"frequency_cm-1": 127, "symmetry": "E2u", "relative_intensity": null, "raman_active": false, "kinetic_energy": "F 76%, O 18%"}, {"frequency_cm-1": 160, "symmetry": "E1u (⊥ c)", "relative_intensity": 12, "raman_active": false, "kinetic_energy": "F 80%, Zn 15%"}, {"frequency_cm-1": 178, "symmetry": "E1g", "relative_intensity": null, "raman_active": true, "kinetic_energy": "F 51%, O 49%"}, {"frequency_cm-1": 213, "symmetry": "Au (∥ c)", "relative_intensity": 3, "raman_active": false, "kinetic_energy": "Zn 43%, O 43%"}, {"frequency_cm-1": 228, "symmetry": "E2g", "relative_intensity": null, "raman_active": true, "kinetic_energy": "F 96%"}, {"frequency_cm-1": 239, "symmetry": "E2u", "relative_intensity": null, "raman_active": false, "kinetic_energy": "O 82%, F 18%", "motion": "turns CO₃ groups"}, {"frequency_cm-1": 245, "symmetry": "Bg", "relative_intensity": null, "raman_active": false, "kinetic_energy": "O 61%, C 20%", "motion": "shifts CO₃ groups"}, {"frequency_cm-1": 261, "symmetry": "Ag", "relative_intensity": null, "raman_active": true, "kinetic_energy": "O 55%, F 45%", "motion": "turns CO₃ groups"}, {"frequency_cm-1": 269, "symmetry": "E1g", "relative_intensity": null, "raman_active": true, "kinetic_energy": "O 51%, F 49%"}, {"frequency_cm-1": 273, "symmetry": "E1u (⊥ c)", "relative_intensity": 11, "raman_active": false, "kinetic_energy": "O 48%, Zn 39%", "motion": "shifts CO₃ groups"}, {"frequency_cm-1": 273, "symmetry": "E2g", "relative_intensity": null, "raman_active": true, "kinetic_energy": "O 48%, Zn 39%", "motion": "shifts CO₃ groups"}, {"frequency_cm-1": 283, "symmetry": "Bu", "relative_intensity": null, "raman_active": false, "kinetic_energy": "O 70%, F 26%", "motion": "turns CO₃ groups"}, {"frequency_cm-1": 364, "symmetry": "Au (∥ c)", "relative_intensity": 7, "raman_active": false, "kinetic_energy": "F 75%, Zn 20%", "motion": "stretches Zn–F"}, {"frequency_cm-1": 388, "symmetry": "Ag", "relative_intensity": null, "raman_active": true, "kinetic_energy": "F 55%, O 45%"}, {"frequency_cm-1": 392, "symmetry": "Bg", "relative_intensity": null, "raman_active": false, "kinetic_energy": "F 70%, Zn 30%", "motion": "stretches Zn–F"}, {"frequency_cm-1": 407, "symmetry": "Bu", "relative_intensity": null, "raman_active": false, "kinetic_energy": "F 69%, O 29%", "motion": "stretches Zn–F"}, {"frequency_cm-1": 748, "symmetry": "E1u (⊥ c)", "relative_intensity": 2, "raman_active": false, "kinetic_energy": "O 93%", "motion": "bends CO₃ groups"}, {"frequency_cm-1": 748, "symmetry": "E2g", "relative_intensity": null, "raman_active": true, "kinetic_energy": "O 93%", "motion": "bends CO₃ groups"}, {"frequency_cm-1": 834, "symmetry": "Au (∥ c)", "relative_intensity": 3, "raman_active": false, "kinetic_energy": "C 78%, O 22%", "motion": "bends CO₃ groups"}, {"frequency_cm-1": 844, "symmetry": "Bg", "relative_intensity": null, "raman_active": false, "kinetic_energy": "C 76%, O 24%", "motion": "bends CO₃ groups"}, {"frequency_cm-1": 1101, "symmetry": "Bu", "relative_intensity": null, "raman_active": false, "kinetic_energy": "O 100%", "motion": "stretches C–O symmetrically"}, {"frequency_cm-1": 1101, "symmetry": "Ag", "relative_intensity": null, "raman_active": true, "kinetic_energy": "O 100%", "motion": "stretches C–O symmetrically"}, {"frequency_cm-1": 1457, "symmetry": "E1u (⊥ c)", "relative_intensity": 100, "raman_active": false, "kinetic_energy": "C 74%, O 26%", "motion": "stretches C–O antisymmetrically"}, {"frequency_cm-1": 1460, "symmetry": "E2g", "relative_intensity": null, "raman_active": true, "kinetic_energy": "C 74%, O 26%", "motion": "stretches C–O antisymmetrically"}]}, "ground_state": {"method": "r²SCAN", "program": "dft", "energy_above_hull_meV_per_atom": 0, "magnetic_order": "none"}, "notes_on_the_results": {"notes": ["The Born charges, as means over directions and each element's atoms, are 2.74 for Ba, 2.22 for Zn, 2.28 for C, −1.58 for O and −1.26 for F."]}, "run_times": {"this_property": ["r²SCAN DFPT Γ-point phonons, permittivity and Born charges with their ground state (16 atoms, 75 k-points, 75-point k-mesh for the density and further k-points of its own for the field's response): 21 s on 16 vCPUs (AMD EPYC)."]}}